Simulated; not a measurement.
{"formula": "YPt4Zn2Al", "space_group": "R-3m", "property": "optical response and colour of a metal", "method": {"name": "r²SCAN", "program": "dft", "known_error": "In our tests on 21 metals, its reflectance near 633 nm missed the measured one by 4 percentage points in the median, but by 19 to 28 in copper, TiN and AuAl₂, and in an earlier test by 38 in VN."}, "notes": ["The spectrum is that of independent particles, without local fields or spin–orbit coupling. The free electrons' damping isn't calculated, but taken as 0.1 eV. The transitions between bands are smeared by 0.1 eV, and their lifetimes, which would smooth peaks and dips, are left out.", "A reflectance is a flat surface's at normal incidence, and the colour is that of its mirror reflection in daylight. They and ε are means over polarisations. The film is free-standing and has that mean ε, and the sunlight is AM1.5G. The sphere is far smaller than the wavelength, and a value for a range is a mean over photon energy.", "The lowest plasmon is taken as the first energy at which ε₁ rises through zero with an ε₂ under 2, or under 5 if that zero is sharp. The strongest peak of energy loss can lie far higher. Over 8 eV ε₁ often grazes zero, so the plasmon can be many eV wide, and another zero could have counted. Its energy hasn't been tested against measurement."], "values": {"unscreened_plasma_energy_of_free_electrons_eV": 5.43, "least_unscreened_plasma_energy_over_polarisations_eV": 4.75, "polarisation_of_plasmon_and_onset": "across c", "lowest_plasmon_eV": 13.29, "interband_onset_eV": null, "reflectance_percent": {"450 nm": 55, "550 nm": 62, "633 nm": 67, "650 nm": 68}, "permittivity_at_633_nm": {"ε1": -9.8, "ε2": 16}, "interband_ε2": {"0.5 eV": 83, "0.75 eV": 50, "1 eV": 39, "1.25 eV": 26, "1.5 eV": 25, "2 eV": 16, "3 eV": 8.6, "5 eV": 6.2}, "plasmonic_quality_−ε1/ε2_at_633_nm": 0.59, "colour_CIELAB": {"L*": 83, "a*": -1, "b*": 7, "C*": 7}, "sunlight_absorbed_by_an_opaque_piece_percent": 32, "daylight_through_a_10_nm_film_percent": 27, "width_of_hyperbolic_range_eV": 0.0, "absorption_of_a_small_sphere_in_water_um2_per_um3": {"400 to 700 nm": 22, "700 to 1350 nm": 4.0}, "mean_interband_ε2_from_800_to_2500_nm": 41}, "structure": {"cell": {"a": 4.326, "c": 24.384}, "sites": [["Y", "3a", 0, 0, 0], ["Pt", "6c", 0, 0, 0.1328], ["Pt", "6c", 0, 0, 0.4001], ["Zn", "6c", 0, 0, 0.2469], ["Al", "3b", 0, 0, 0.5]], "relaxed_in": "r²SCAN", "starting_structure": "a calculated one from the Alexandria database"}, "ground_state": {"method": "r²SCAN", "program": "dft", "energy_above_hull_meV_per_atom": 73, "magnetic_order": "none"}, "notes_on_the_results": {"notes": ["The free electrons' plasma energy is 5.43 eV (5.7 across c and 4.7 along c). The plasmon is given for light polarised across c, where the crystal conducts best. That polarisation's ε₁ first rises through zero at 3.53 eV, but with an ε₂ of 6.6 that is too damped to count as a plasmon. The lowest zero that is sharp, or has little loss, is the plasmon at 13.29 eV.", "Up to 8 eV, the mean ε₂ of the transitions between bands has a local peak of 9.0 at 4.4 eV. For light polarised across c, the ε₂ of the transitions between bands is already over 1 at 0.3 eV, the lowest energy that is looked at, so no onset is given. A clear window, in which it stays under 1 just above the plasmon, is looked for only where the plasmon lies under 5 eV.", "At 633 nm, depending on the polarisation, it reflects 70% across c and 61% along c, a contrast of 9 points.", "The absorption of a small sphere of it in water has no strong, clear peak between 0.5 and 5 eV, but rises to 76 μm² per μm³ by 5 eV. The sphere's plasmon needs ε₁ near −3.5 and a small ε₂.", "From 3.54 eV to 4.87 eV, ε₁ is negative for one polarisation and positive for another, and that is the widest of several such stretches. But to count as hyperbolic it has to be larger in size than ε₂ in both, and no such range is 0.05 eV wide. Within that stretch it comes nearest at 4.04 eV, where ε is 2.0 + 7.8i across c and −1.4 + 5.3i along c."]}, "run_times": {"this_property": ["r²SCAN single point with independent-particle optics (8 atoms, 500 k-points, 122 bands, k·p interpolation between the k-points): 79 s on 4 vCPUs (AMD EPYC)."]}}